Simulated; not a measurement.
{"formula": "Zr2Re", "space_group": "P4_2/mnm", "property": "plasma frequency and Fermi velocity", "method": {"name": "r²SCAN", "program": "The DFT code and BoltzTraP2 26.3.1", "known_error": "In our tests on 28 metals, its plasma frequencies missed the measured ones by 13% in the median and were mostly too high, most of all in the magnets Fe and FeSn, at 1.7 and 2.6 times the measured."}, "notes": ["BoltzTraP2 interpolated the bands from 4470 irreducible k-points. The sums over the Fermi surface are at 300 K, without spin–orbit coupling. The plasma frequency is Drude's, unscreened. All electrons are taken to have one mean free path λ, which isn't calculated. Correlations that make electrons heavier are left out.", "The remaining notes are on the crystal's structure and ground state.", "A real form can lie above another if it is made at high pressure or temperature. DFT can also misrank two forms, as r²SCAN puts rutile above anatase, and hcp Co above bcc."], "structure": {"cell": {"a": 10.199, "c": 5.658}, "sites": [["Zr", "4f", 0.3982, 0.3982, 0], ["Zr", "8i", 0.1296, 0.4675, 0], ["Zr", "8j", 0.1836, 0.1836, 0.2507], ["Re", "2a", 0, 0, 0], ["Re", "8i", 0.0666, 0.7537, 0]], "relaxed_in": "r²SCAN", "starting_structure": "a calculated one from the Materials Project"}, "values": {"plasma_frequency_eV": 2.09, "rms_fermi_velocity_1e5_m_per_s": 1.89, "resistivity_times_mean_free_path_1e-16_ohm_m2": 23.3, "lowest_plasma_frequency_eV": 2.01, "highest_plasma_frequency_eV": 2.25, "resistivity_times_mean_free_path_along_best_axis_1e-16_ohm_m2": 20.0, "resistivity_times_mean_free_path_along_worst_axis_1e-16_ohm_m2": 25.4}, "ground_state": {"method": "r²SCAN", "program": "dft", "energy_above_hull_meV_per_atom": 105, "magnetic_order": "none"}, "notes_on_the_results": {"notes": ["The plasma frequency is 2.01 eV in the ab plane and 2.25 along c, with a root mean square of 2.09. On their own k-mesh, these sums have 0.92 states per eV and atom at the Fermi level.", "The resistivity times λ is 25.4 × 10⁻¹⁶ Ω m² in the ab plane and 20.0 along c, with a harmonic mean of 23.3.", "The remaining notes are on the crystal's structure and ground state.", "Another structure of this formula, one from Alexandria in space group Cmcm, lies 65 meV per atom below the crystal."]}, "run_times": {"this_property": ["r²SCAN single point with band energies, 25 runs (30 atoms, 72 k-points): from 16 s (bands at 24 k-points) to 3.7 min (bands at 255 k-points) on 16 vCPUs, summing to 42 min.", "BoltzTraP2, band interpolation and Boltzmann transport, 6 runs (30 atoms): from 3 s (21 bands, 24 irreducible k-points) to 28 s (22 bands, 1,655 irreducible k-points) on 4 vCPUs (AMD EPYC), summing to 55 s.", "BoltzTraP2, band interpolation and Boltzmann transport (30 atoms, 22 bands, 4,470 irreducible k-points): 2.4 min on 32 vCPUs (AMD EPYC).", "Together these used 13 vCPU-hours."]}}